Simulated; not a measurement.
{"formula": "Na2AgHgF8", "space_group": "P-1", "property": "relaxed structure and formation energy", "method": {"name": "r²SCAN", "program": "dft", "known_error": "On oxides and halides in our tests, it missed measured formation enthalpies by 0.07 eV per atom and volumes by 1% on average. Its competing phases and elements may have used any of our builds. Put on one zero, their energies agreed within 0.13 meV per atom in nine of ten, but about one magnetic run in fifty ended in another state."}, "notes": ["A learned potential took the relaxation's first steps, and DFT finished it. No distortion of lower symmetry was looked for, except any that an order of spins or orbitals brings, so the crystal may be unstable against one.", "The values with spin–orbit coupling rest on a further run, with no atom moved and the spins started along c. All the others leave it out.", "The hull is built from a list of measured and predicted phases of these elements, in the same method. Most of those were relaxed by a learned potential and then loosely by DFT, which in a few left the potential's cell as it was.", "In our tests the cohesive energies of 22 transition metals missed by 0.4 eV per atom on average, and a compound carries its elements' errors in proportion.", "A label such as F1 counts that element's sites, in the structure's order.", "The formation energy is relative to bcc Na, fcc Ag, solid Hg and F₂ molecules.", "Our list of phases has no other structure of this formula, so none was compared.", "r²SCAN can choose the wrong magnetic order, or give one to a crystal that really has none."], "caution": "Some of these results are doubtful; see the notes after them.", "values": {"formation_energy_eV_per_atom": -1.881, "energy_above_hull_meV_per_atom": 17, "cohesive_energy_eV_per_atom": 2.92, "band_gap_eV": 0.95, "gap_is_direct": false, "least_direct_gap_eV": 1.52, "density_g_per_cm3": 5.11, "volume_Å3_per_atom": 13.7, "magnetic_order": "ferromagnetic", "kind_of_order_is_decided_in_this_method": false, "net_moment_μB_per_formula_unit": 1.0, "formation_energy_with_spin_orbit_eV_per_atom": -1.887, "band_gap_with_spin_orbit_eV": 0.91, "dimensions_of_bonding": 3, "is_polar": false, "nearest_neighbours_Å": {"Ag–F": 1.93, "Hg–F": 2.06, "Na–F": 2.33}, "neighbours": {"Na": "8 F at 2.33 to 2.54 Å [NaF₈ cube]", "Ag": "8 F (4 at 1.93, 2 at 2.83 and 2 at 2.84 Å) [AgF₄ square, angles 86 to 94°]", "Hg": "8 F (4 at 2.06, 2 at 2.73 and 2 at 2.75 Å) [HgF₄ square, angles 83 to 97°]", "F1": "1 Hg at 2.06 Å, 2 Na at 2.33 and 2.39 Å and 1 Ag at 2.84 Å", "F2": "1 Ag at 1.93 Å, 2 Na at 2.39 and 2.54 Å and 1 Hg at 2.75 Å", "F3": "1 Ag at 1.93 Å and 2 Na at 2.39 and 2.45 Å", "F4": "2 Hg at 2.06 and 2.73 Å and 2 Na at 2.34 and 2.49 Å"}, "shortest_distances_of_other_pairs_Å": {"Na–Ag": 3.5, "Na–Hg": 3.53, "Na–Na": 3.93, "Ag–Ag": 3.95, "Hg–Hg": 3.95, "Ag–Hg": 3.95}, "lowest_mixture_of_other_formulas": [{"formula": "NaAgF4", "space_group": "I4/mcm", "share_of_atoms": 0.5, "formation_energy_eV_per_atom": -1.89, "structure_is_from": "the Materials Project"}, {"formula": "NaHgF4", "space_group": "I4/mcm", "share_of_atoms": 0.5, "formation_energy_eV_per_atom": -1.907, "structure_is_by_analogy": true}], "energy_above_that_mixture_meV_per_atom": 17}, "structure": {"cell": {"a": 3.948, "b": 5.366, "c": 7.906, "alpha": 82.2, "beta": 88.35, "gamma": 82.29}, "sites": [["Na", "2i", 0.4972, 0.4966, 0.7517], ["Ag", "1a", 0, 0, 0], ["Hg", "1b", 0, 0, 0.5], ["F", "2i", 0.0552, 0.2587, 0.2869], ["F", "2i", 0.0687, 0.2173, 0.79], ["F", "2i", 0.4067, 0.7653, 0.971], ["F", "2i", 0.4419, 0.7597, 0.4667]], "relaxed_in": "r²SCAN", "before_relaxation": {"source": "a calculated one from the Alexandria database", "space_group": "P-1", "cell": {"a": 4.08, "b": 5.478, "c": 8.099, "alpha": 81.97, "beta": 87.94, "gamma": 82.16}, "sites": [["Na", "2i", 0.4951, 0.4977, 0.751], ["Ag", "1a", 0, 0, 0], ["Hg", "1b", 0, 0, 0.5], ["F", "2i", 0.0579, 0.2624, 0.2891], ["F", "2i", 0.0741, 0.2162, 0.7904], ["F", "2i", 0.3991, 0.7616, 0.9721], ["F", "2i", 0.436, 0.7586, 0.4665]]}}, "notes_on_the_results": {"notes": ["Through its 8 F, Na shares edges with 4 Na, 4 Ag and 4 Hg. Through its 8 F, Ag shares edges with 8 Na, 2 Ag and 2 Hg. Through its 8 F, Hg shares edges with 8 Na, 2 Ag and 2 Hg.", "The magnetic order is undecided, since the lowest states are too close to rank with confidence.", "The band gap runs from the top of the valence bands at a point near k = (0.38, −0.13, 0.19) in the majority spin to the bottom of the conduction bands at a point near k = (0.23, 0.32, 0.39) in the other. The least direct gap within one spin lies at Γ. Here k is in the reciprocal axes of the conventional cell.", "At its size, the gap in r²SCAN is typically 20 to 40% too narrow, by our tests, and can be under half the real one."]}, "run_times": {"relaxation_and_ground_state": ["The learned potential PET-MAD, first guess at the structure, which DFT may not use (12 atoms): 8 s on 4 vCPUs (AMD EPYC).", "r²SCAN single point, 2 runs (12 atoms): 6 s (80 k-points, light settings) and 10 s (60 k-points, spin-polarised) on 4 vCPUs (AMD EPYC).", "r²SCAN single point, 14 runs (spin-polarised): from 4 s (12 atoms, 96 k-points, light settings) to 45 s (12 atoms, 240 k-points) on 16 vCPUs, summing to 3.0 min.", "r²SCAN relaxation (12 atoms, 112 k-points, spin-polarised, 6 steps): 10 s on 16 vCPUs (AMD EPYC).", "r²SCAN single point with band energies, 3 runs (12 atoms, spin-polarised): from 11 s (80 k-points, bands at 21 k-points) to 38 s (240 k-points, bands at 396 k-points) on 16 vCPUs, summing to 70 s.", "r²SCAN+SOC single point with band energies (12 atoms, 80 k-points, bands at 21 k-points): 25 s on 16 vCPUs (Intel Xeon).", "Together these used 78 vCPU-minutes."]}}